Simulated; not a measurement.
{"formula": "YP3O9", "space_group": "Cc", "property": "orbital make-up of the electronic states", "method": {"name": "r²SCAN, with Löwdin's projections of the states", "program": "our DFT code", "known_error": "In our tests on 61 crystals, our DFT code and VASP agreed within 0.05 eV on a centre and 1 point on a share nine times in ten, but another choice of orbitals often changes a share by 10 to 60% of itself, and typically moves a centre by 0.1 eV, or by 0.3 for an early metal's d and 0.7 for a metal's p."}, "notes": ["Our DFT code projects the states on free atoms' orbitals, made orthogonal by Löwdin's method, and our own script averages over energy, so counts and shares are approximate.", "A shell's centre is the mean energy of the middle 80% of its filled states, over all its element's atoms, and its marks are the means around their 10% and 90% points. Its count includes its share of the bonds, so a formally empty shell has one too.", "Energies are from the valence-band top, and states are counted down to −12 eV. A shell may have gaps between its marks, so its centre is a mean and needn't be a level. Weight in a distant band can pull a mark far out, and the centre too.", "The shares of the highest filled and the lowest empty state are means over any states that are degenerate with them. Those within 0.3 eV can differ, since a flatter band nearby can outweigh that state.", "The d shell of Y is wide enough to take in part of the neighbours' states, so its weight in the filled states can be too high.", "The remaining notes are on the crystal's structure and ground state.", "A real form can lie above another if it is made at high pressure or temperature. DFT can also misrank two forms, as r²SCAN puts rutile above anatase, and hcp Co above bcc.", "The gap in r²SCAN is typically 20 to 30% too narrow, by our tests."], "caution": "Some of these results are doubtful; see the notes after them.", "values": {"filled_shells": {"Y 4d": {"electrons_per_atom": 1.1, "centre_eV": -3.29, "lower_mark_eV": -5.8, "upper_mark_eV": -0.8}, "P 3p": {"electrons_per_atom": 1.1, "centre_eV": -5.57, "lower_mark_eV": -10.1, "upper_mark_eV": -1.8}, "O 2p": {"electrons_per_atom": 5.0, "centre_eV": -2.67, "lower_mark_eV": -6.9, "upper_mark_eV": -0.4}}, "shares_within_0.3_eV_of_the_valence_band_top_percent": {"O 2p": 97, "Y 4d": 1, "P 3p": 1, "the rest": 2}, "shares_within_0.3_eV_of_the_conduction_band_bottom_percent": {"O 2p": 3, "Y 4d": 2, "P 3p": 1, "the rest": 94}, "shares_of_the_highest_filled_state_percent": {"O 2p": 98, "the rest": 2}, "shares_of_the_lowest_empty_state_percent": {"O 2p": 2, "Y 4d": 1, "the rest": 96}}, "structure": {"cell": {"a": 14.229, "b": 6.743, "c": 10.078, "beta": 127.59}, "sites": [["Y", "4a", 0, 0.2332, 0], ["P", "4a", 0.152, 0.4114, 0.8349], ["P", "4a", 0.2573, 0.0822, 0.7735], ["P", "4a", 0.3469, 0.3949, 0.6623], ["O", "4a", 0.068, 0.3181, 0.8579], ["O", "4a", 0.1026, 0.4898, 0.1725], ["O", "4a", 0.1363, 0.013, 0.6322], ["O", "4a", 0.2288, 0.4285, 0.4777], ["O", "4a", 0.2505, 0.2529, 0.8774], ["O", "4a", 0.3175, 0.1855, 0.7002], ["O", "4a", 0.3438, 0.0665, 0.3966], ["O", "4a", 0.3603, 0.4527, 0.2798], ["O", "4a", 0.4487, 0.3689, 0.6582]], "relaxed_in": "r²SCAN", "starting_structure": "a calculated one from the Materials Project"}, "ground_state": {"method": "r²SCAN", "program": "our DFT code", "energy_above_hull_meV_per_atom": 12, "magnetic_order": "none"}, "notes_on_the_results": {"notes": ["What a shell has below the lowest energy that is counted, as in the 2s bands of N, O and F, is left out, so its count can be short. That limit may run through a band here, so the marks and centres of P 3p may depend on it.", "The rest of the states lies in shells that aren't named, such as most elements' outer s, or in no orbital, as between the atoms. At the conduction-band bottom it is so large that the named shells are a poor description. Most metals' empty p shells aren't projected on, so their neighbours' counts and shares take in part of that weight.", "The remaining notes are on the crystal's structure and ground state.", "The crystal lies 12 meV per atom above another structure of this formula, a measured one (COD 1533452) in space group P2_1/m."]}, "run_times": {"this_property": ["Our DFT code, r²SCAN single point with density of states (26 atoms, 5×5×5 k-mesh, 10×10×10 k-mesh for the density of states): 2.4 min on 16 vCPUs (AMD EPYC)."]}}